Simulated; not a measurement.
{"formula": "La5Ir2AuIn2", "space_group": "P4/mbm", "property": "Bader charges", "method": {"name": "r²SCAN, with Bader's analysis of the density", "program": "our DFT code", "known_error": "In our tests on over 100 crystals, our DFT code's and VASP's mean charges of an element differed by 0.01 e in the median, and by about 0.3 e at most, in perchlorates, where our DFT code's match a calculation with all the electrons."}, "notes": ["Sites are numbered by element in the order of the structure's list, and are given only where an element's atoms differ by 0.05 e or more.", "A Bader charge is not an oxidation state: in a salt it's usually smaller, and in an alloy it also counts how the atoms share the space.", "Our own script averages the atoms' charges, and gives any maximum of the density on a bond between two like atoms of a non-metal or metalloid to those atoms.", "Electrons between the atoms, as in an electride, count as an atom's unless the density has a maximum there.", "The values leave out spin–orbit coupling."], "values": {"mean_charges_e": {"La": 1.34, "Ir": -1.78, "Au": -1.55, "In": -0.78}, "charges_of_unlike_sites_e": {"La1": 1.39, "La2": 1.32}, "mean_basin_volumes_Å3": {"La": 24.0, "Ir": 28.7, "Au": 33.7, "In": 36.8}}, "structure": {"cell": {"a": 12.187, "c": 3.831}, "sites": [["La", "2c", 0, 0.5, 0.5], ["La", "8j", 0.0686, 0.2051, 0.5], ["Ir", "4g", 0.3594, 0.8594, 0], ["Au", "2a", 0, 0, 0], ["In", "4g", 0.183, 0.683, 0]], "relaxed_in": "r²SCAN", "starting_structure": "a calculated one from the Alexandria database"}, "ground_state": {"method": "r²SCAN", "program": "our DFT code", "energy_above_hull_meV_per_atom": 59, "magnetic_order": "none"}, "run_times": {"this_property": ["Our DFT code, r²SCAN single point with Bader charges (20 atoms, 144 k-points): 33 s on 16 vCPUs (Intel Xeon)."]}}